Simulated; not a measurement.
{"formula": "Ti3FeIr2Ga2Al", "space_group": "Amm2", "property": "relaxed structure and formation energy", "method": {"name": "r²SCAN", "program": "dft", "known_error": "On magnetic metals in our tests, it missed measured formation enthalpies by 0.08 eV per atom and volumes by 2% on average. Its competing phases and elements may have used any of our builds. Put on one zero, their energies agreed within 0.13 meV per atom in nine of ten, but about one magnetic run in fifty ended in another state."}, "notes": ["A learned potential took the relaxation's first steps, and DFT finished it. No distortion of lower symmetry was looked for, except any that an order of spins or orbitals brings, so the crystal may be unstable against one.", "The values with spin–orbit coupling rest on a further run, with no atom moved and the spins started along c. All the others leave it out.", "The hull is built from a list of measured and predicted phases of these elements, in the same method. Most of those were relaxed by a learned potential and then loosely by DFT, which in a few left the potential's cell as it was.", "In our tests the cohesive energies of 22 transition metals missed by 0.4 eV per atom on average, and a compound carries its elements' errors in proportion.", "The states at the Fermi level are averaged over about 0.1 eV.", "A label such as Ti1 counts that element's sites, in the structure's order.", "Our list of phases has no other structure of this formula, so none was compared.", "r²SCAN puts the magnetic metals Cr, Fe and Co too low in energy beside many of their compounds, so one that has been made can seem unstable, most of all where that element is among its competing phases. In our tests, the formation energies of CoSb, Co₂P, Zr₂Co, HfCo₂, FeGe, FeSi and Cr₃Si lay about 0.1 to 0.2 eV per atom above measured ones, but those of Pt's alloys with Cr or Fe (CrPt₃, FePt, FePt₃ and Fe₃Pt) lay about as far below.", "r²SCAN can give a metal moments that are too large, or that the real one lacks, and can choose the wrong order."], "caution": "Some of these results are doubtful; see the notes after them.", "structure": {"cell": {"a": 5.915, "b": 12.479, "c": 7.172}, "sites": [["Ti", "4c", 0.2495, 0, 0.4441], ["Ti", "8f", 0.25, 0.189, 0.0025], ["Fe", "4c", 0.284, 0, 0.8154], ["Ir", "4d", 0, 0.1645, 0.3125], ["Ir", "4e", 0.5, 0.1647, 0.3127], ["Ga", "4d", 0, 0.1377, 0.6798], ["Ga", "4e", 0.5, 0.1456, 0.6709], ["Al", "2a", 0, 0, 0.0893], ["Al", "2b", 0.5, 0, 0.1058]], "relaxed_in": "r²SCAN", "before_relaxation": {"source": "a calculated one from the Open Quantum Materials Database", "space_group": "Amm2", "cell": {"a": 2.973, "b": 12.433, "c": 7.15}, "sites": [["Ti", "2a", 0, 0, 0], ["Ti", "4d", 0, 0.1885, 0.4441], ["Fe", "2a", 0, 0, 0.6305], ["Ir", "4e", 0.5, 0.1642, 0.1339], ["Ga", "4e", 0.5, 0.1389, 0.7676], ["Al", "2b", 0.5, 0, 0.3554]]}}, "values": {"formation_energy_eV_per_atom": -0.71, "energy_above_hull_meV_per_atom": 47, "cohesive_energy_eV_per_atom": 5.4, "band_gap_eV": 0.0, "states_at_fermi_level_per_eV_per_atom": 0.29, "unenhanced_sommerfeld_coefficient_mJ_per_K2_per_mol_of_atoms": 0.69, "density_g_per_cm3": 9.41, "volume_Å3_per_atom": 14.7, "magnetic_order": "ferromagnetic", "kind_of_order_is_decided_in_this_method": false, "net_moment_μB_per_formula_unit": 1.85, "formation_energy_with_spin_orbit_eV_per_atom": -0.709, "band_gap_with_spin_orbit_eV": 0.0, "states_at_fermi_level_with_spin_orbit_per_eV_per_atom": 0.31, "dimensions_of_bonding": 3, "is_polar": true, "nearest_neighbours_Å": {"Fe–Al": 2.44, "Fe–Ga": 2.45, "Ir–Al": 2.53, "Ti–Fe": 2.67}, "neighbours": {"Ti1 and Ti2": "1 Fe at 2.67 to 2.72 Å, 4 Ir at 2.69 to 2.72 Å, 4 Ga at 2.81 to 2.91 Å, 2 Al at 2.84 to 2.94 Å and 2 Ti at 2.95 to 2.96 Å", "Fe": "2 Al at 2.44 and 2.58 Å, 4 Ga (2 at 2.45 and 2 at 2.59 Å), 1 Fe at 2.56 Å and 3 Ti (1 at 2.67 and 2 at 2.72 Å)", "Ir1 and Ir2": "1 Al at 2.53 to 2.60 Å, 2 Ga at 2.58 to 2.66 Å, 6 Ti at 2.69 to 2.72 Å and 2 Ir at 2.96 Å", "Ga1 and Ga2": "2 Fe at 2.45 to 2.59 Å, 2 Ir at 2.58 to 2.66 Å, 6 Ti at 2.81 to 2.91 Å and 2 Ga at 2.96 Å", "Al1 and Al2": "2 Fe at 2.44 to 2.58 Å, 2 Ir at 2.53 to 2.60 Å, 6 Ti at 2.84 to 2.94 Å and 2 Al at 2.96 Å"}, "shortest_distances_of_other_pairs_Å": {"Ga–Al": 3.4}, "lowest_mixture_of_other_formulas": [{"formula": "TiFeIrAl", "space_group": "F-43m", "share_of_atoms": 0.444, "formation_energy_eV_per_atom": -0.789, "structure_is_from": "Alexandria"}, {"formula": "TiIrGa", "space_group": "P-62m", "share_of_atoms": 0.333, "formation_energy_eV_per_atom": -0.865, "structure_is_from": "Alexandria"}, {"formula": "TiGa", "space_group": "P4/mmm", "share_of_atoms": 0.222, "formation_energy_eV_per_atom": -0.527, "structure_is_from": "the Materials Project"}], "energy_above_that_mixture_meV_per_atom": 47}, "notes_on_the_results": {"notes": ["The crystal's relaxation began in space group Amm2 with 9 atoms in the primitive cell, and didn't keep that symmetry.", "The formation energy is relative to ω-Ti (lower in r²SCAN than its usual form), ferromagnetic bcc Fe, fcc Ir, α-Ga and fcc Al.", "The magnetic order is undecided, since an order that lay near or below parallel spins in rougher runs has no final run on this structure."]}, "run_times": {"relaxation_and_ground_state": ["The learned potential PET-OMat, first guess at the structure, which DFT may not use (9 atoms): 9 s on 4 vCPUs (AMD EPYC).", "r²SCAN single point, 13 runs (9 atoms): from 15 s (240 k-points, light settings) to 40 s (384 k-points, spin-polarised, light settings) on 4 vCPUs, summing to 6.4 min.", "r²SCAN single point, 23 runs (spin-polarised): from 16 s (18 atoms, 128 k-points, light settings) to 2.9 min (36 atoms, 240 k-points) on 16 vCPUs (AMD EPYC), summing to 21 min.", "r²SCAN relaxation, 5 runs: from 13 s (9 atoms, 288 k-points, 6 steps) to 2.9 min (36 atoms, 96 k-points, spin-polarised, 7 steps) on 16 vCPUs (AMD EPYC), summing to 6.5 min.", "r²SCAN single point with band energies (18 atoms, 336 k-points, bands at 184 k-points, spin-polarised): 1.7 min on 16 vCPUs (AMD EPYC).", "r²SCAN single point with density of states (18 atoms, 80 k-points, 640-point k-mesh for the density of states, spin-polarised): 50 s on 16 vCPUs (AMD EPYC).", "r²SCAN+SOC single point with density of states (18 atoms, 80 k-points, 640-point k-mesh for the density of states): 2.0 min on 16 vCPUs (AMD EPYC).", "Together these used 9.0 vCPU-hours."]}}